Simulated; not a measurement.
{"formula": "Ta5VMo6", "space_group": "Immm", "property": "optical response and colour of a metal", "method": {"name": "r²SCAN", "program": "dft", "known_error": "In our tests on 21 metals, its reflectance near 633 nm missed the measured one by 4 percentage points in the median, but by 19 to 28 in copper, TiN and AuAl₂, and in an earlier test by 38 in VN."}, "notes": ["The spectrum is that of independent particles, without local fields or spin–orbit coupling. The free electrons' damping isn't calculated, but taken as 0.1 eV. The transitions between bands are smeared by 0.1 eV, and their lifetimes, which would smooth peaks and dips, are left out.", "A reflectance is a flat surface's at normal incidence, and the colour is that of its mirror reflection in daylight. They and ε are means over polarisations. The film is free-standing and has that mean ε, and the sunlight is AM1.5G. The sphere is far smaller than the wavelength, and a value for a range is a mean over photon energy.", "The lowest plasmon is taken as the first energy at which ε₁ rises through zero with an ε₂ under 2, or under 5 if that zero is sharp. The strongest peak of energy loss can lie far higher. Over 8 eV ε₁ often grazes zero, so the plasmon can be many eV wide, and another zero could have counted. Its energy hasn't been tested against measurement."], "structure": {"cell": {"a": 4.517, "b": 6.387, "c": 13.534}, "sites": [["Ta", "2a", 0, 0, 0], ["Ta", "4i", 0, 0, 0.3341], ["Ta", "4j", 0.5, 0, 0.1664], ["V", "2d", 0.5, 0, 0.5], ["Mo", "4h", 0, 0.2452, 0.5], ["Mo", "8l", 0, 0.2524, 0.1647]], "relaxed_in": "r²SCAN", "starting_structure": "a calculated one from the Alexandria database"}, "values": {"unscreened_plasma_energy_of_free_electrons_eV": 7.5, "least_unscreened_plasma_energy_over_polarisations_eV": 7.08, "polarisation_of_plasmon_and_onset": "none, as they are those of the mean ε", "lowest_plasmon_eV": 14.96, "interband_onset_eV": null, "reflectance_percent": {"450 nm": 54, "550 nm": 52, "633 nm": 55, "650 nm": 56}, "permittivity_at_633_nm": {"ε1": -2.2, "ε2": 18}, "interband_ε2": {"0.5 eV": 51, "0.75 eV": 34, "1 eV": 28, "1.25 eV": 28, "1.5 eV": 22, "2 eV": 18, "3 eV": 19, "5 eV": 19}, "plasmonic_quality_−ε1/ε2_at_633_nm": 0.12, "colour_CIELAB": {"L*": 78, "a*": 1, "b*": 0, "C*": 1}, "sunlight_absorbed_by_an_opaque_piece_percent": 33, "daylight_through_a_10_nm_film_percent": 22, "width_of_hyperbolic_range_eV": 0.0, "absorption_of_a_small_sphere_in_water_um2_per_um3": {"400 to 700 nm": 13, "700 to 1350 nm": 4.2}, "mean_interband_ε2_from_800_to_2500_nm": 31}, "ground_state": {"method": "r²SCAN", "program": "dft", "energy_above_hull_meV_per_atom": 30, "magnetic_order": "none"}, "notes_on_the_results": {"notes": ["The free electrons' plasma energy is 7.50 eV (7.1 along a, 7.9 along b and 7.6 along c). The mean ε₁ first rises through zero at 2.09 eV, but with an ε₂ of 19 that is too damped to count as a plasmon. The lowest zero that is sharp, or has little loss, is the plasmon at 14.96 eV.", "Up to 8 eV, the mean ε₂ of the transitions between bands has a local peak of 23 at 4.3 eV. It is already over 1 at 0.3 eV, the lowest energy that is looked at, so no onset is given. A clear window, in which it stays under 1 just above the plasmon, is looked for only where the plasmon lies under 5 eV.", "The absorption of a small sphere of it in water has no strong, clear peak between 0.5 and 5 eV, but rises to 28 μm² per μm³ by 5 eV. The sphere's plasmon needs ε₁ near −3.5 and a small ε₂."]}, "run_times": {"this_property": ["r²SCAN single point with independent-particle optics (12 atoms, 320 k-points, 160-point k-mesh for the optics, 203 bands, k·p interpolation between the k-points): 4.7 min on 4 vCPUs (AMD EPYC)."]}}